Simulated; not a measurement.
{"formula": "Zn4MnSe5", "space_group": "I-4", "property": "relaxed structure and formation energy", "method": {"name": "r²SCAN+rVV10", "program": "dft"}, "notes": ["A learned potential took the relaxation's first steps, and DFT finished it. No distortion of lower symmetry was looked for, except any that an order of spins or orbitals brings, so the crystal may be unstable against one.", "The hull is built from a list of measured and predicted phases of these elements, in the same method. Most of those were relaxed by a learned potential and then loosely by DFT, which in a few left the potential's cell as it was.", "In our tests the cohesive energies of 22 transition metals missed by 0.4 eV per atom on average, and a compound carries its elements' errors in proportion.", "A label such as Se1 counts that element's sites, in the structure's order.", "The formation energy is relative to hcp Zn, antiferromagnetic δ-Mn (lower in r²SCAN+rVV10 than its usual form) and trigonal Se.", "Its gap is called direct or indirect in the zone of the magnetic cell, which is twice as large as the crystal's primitive cell and folds its bands.", "Without a U, the gap in r²SCAN+rVV10 of a compound with moments on an open d shell can be several times too narrow.", "r²SCAN+rVV10 can choose the wrong magnetic order, or give one to a crystal that really has none."], "structure": {"cell": {"a": 8.979, "c": 5.685}, "sites": [["Zn", "8g", 0.0998, 0.3022, 0.5007], ["Mn", "2a", 0, 0, 0], ["Se", "2c", 0, 0.5, 0.25], ["Se", "8g", 0.1027, 0.7962, 0.7425]], "relaxed_in": "r²SCAN+rVV10", "before_relaxation": {"source": "a guess, made by putting other elements into a structure that a learned potential had relaxed, and scaling its cell", "space_group": "I-4", "cell": {"a": 9.253, "c": 5.852}, "sites": [["Zn", "8g", 0.1013, 0.2976, 0.5011], ["Mn", "2a", 0, 0, 0], ["Se", "2c", 0, 0.5, 0.25], ["Se", "8g", 0.0951, 0.8077, 0.7612]]}}, "values": {"formation_energy_eV_per_atom": -0.834, "energy_above_hull_meV_per_atom": 14, "cohesive_energy_eV_per_atom": 3.2, "band_gap_eV": 1.96, "gap_is_direct": true, "least_direct_gap_eV": 1.96, "density_g_per_cm3": 5.15, "volume_Å3_per_atom": 22.92, "magnetic_order": "antiferromagnetic", "kind_of_order_is_decided_in_this_method": true, "net_moment_μB_per_formula_unit": 0.0, "dimensions_of_bonding": 3, "is_polar": false, "nearest_neighbours_Å": {"Zn–Se": 2.44, "Mn–Se": 2.52}, "neighbours": {"Zn": "4 Se (1 at 2.44 and 3 at 2.45 Å) [ZnSe₄ tetrahedron]", "Mn": "4 Se at 2.52 Å [MnSe₄ tetrahedron]", "Se1": "4 Zn at 2.45 Å", "Se2": "3 Zn (1 at 2.44 and 2 at 2.45 Å) and 1 Mn at 2.52 Å"}, "shortest_distances_of_other_pairs_Å": {"Zn–Zn": 3.98}, "lowest_mixture_of_other_formulas": [{"formula": "ZnSe", "space_group": "F-43m", "share_of_atoms": 0.8, "formation_energy_eV_per_atom": -0.828, "structure_is_from": "the Materials Project"}, {"formula": "MnSe", "space_group": "P6_3/mmc", "share_of_atoms": 0.2, "formation_energy_eV_per_atom": -0.93, "structure_is_from": "the Materials Project"}], "energy_above_that_mixture_meV_per_atom": 14}, "measured": ["Measured on Zn0.8Mn0.2Se (alloy, wurtzite, P63mc): density 5.0685 g/cm³ (X-ray density, X-ray diffraction)."], "notes_on_the_results": {"notes": ["Through its 4 Se, Zn shares corners with 9 Zn (Zn–Se–Zn 109 to 111°) and 3 Mn. Through its 4 Se, Mn shares corners with 12 Zn.", "Another structure of this formula, one from the Materials Project in space group R3m, lies 3 meV per atom below the crystal, which counts as a tie, and has nearly the same volume."], "on_the_method": {"known_error": "On compounds with a large volume per atom in our tests, it missed measured formation enthalpies by 0.06 eV per atom and volumes by 1.7% on average. Its competing phases and elements may have used any of our builds. Put on one zero, their energies agreed within 0.13 meV per atom in nine of ten, but about one magnetic run in fifty ended in another state."}}, "run_times": {"relaxation_and_ground_state": ["The learned potential PET-OMat, first guess at the structure, which DFT may not use (10 atoms): 9 s on 4 vCPUs (AMD EPYC).", "r²SCAN+rVV10 single point, 5 runs (spin-polarised): from 9 s (10 atoms, 45 k-points) to 18 s (20 atoms, 24 k-points, light settings) on 4 vCPUs, summing to 59 s.", "r²SCAN+rVV10 single point, 4 runs (spin-polarised): from 8 s (20 atoms, 32 k-points, light settings) to 16 s (20 atoms, 90 k-points) on 16 vCPUs (AMD EPYC), summing to 44 s.", "r²SCAN+rVV10 relaxation (10 atoms, 45 k-points, spin-polarised, 5 steps): 12 s on 16 vCPUs (AMD EPYC).", "r²SCAN+rVV10 single point with band energies, 2 runs (20 atoms, 90 k-points, spin-polarised): 12 s (bands at 3 k-points) and 31 s (bands at 26 k-points) on 16 vCPUs (AMD EPYC).", "Together these used 31 vCPU-minutes."]}}